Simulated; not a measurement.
{"material": "I4₁/amd Mo₂N(100) on R-3c Ti₂O₃(0001)", "family": "joints between two conductors", "design": {"substrate": "Ti2O3", "film": "Mo2N", "fit": 1}, "method": "One abrupt interface between two stoichiometric slabs in vacuum, at 0 K, with the film strained to the substrate. Indices are on the axes of each space group's standard setting. Each crystal was relaxed beforehand in r²SCAN+rVV10 in VASP. The learned potential PET-MAD ranked its faces and endings, and with D3 chose the arrangement, and but for magnetic metals and some other magnets set the film's thinning and inner displacements and each slab's far face, which DFT holds as they are. r²SCAN+rVV10 in our DFT code (PAW, 480 eV, dipole correction) relaxed up to 6 Å on each side of the interface, and the same atoms of each slab alone, for up to three pairs of endings. The values are those of the pair with the highest work of separation less the cost of its two cuts, which is the potential's less what the bare slabs gain in DFT.", "check_against_measurements": {"summary": "The works were compared with published values for 30 pairs. The 6 pairs of solid elements, whose values rest on estimated surface energies, were 0.27 J/m² off (root mean square), but the 24 of a metal on a carbide, nitride or boride, mostly measured as liquid drops and then raised by 28% (the median by which the solid metals' calculated surface energies exceed their liquids' measured surface tensions), were 1.3 J/m² too high on average, and their differences hardly beat predicting none (1.15 against 1.26 J/m²). The work functions of 41 faces, nearly all of elements, were 0.31 eV off, and 0.11 eV too low on average. Works between other compounds, and the distance, are unchecked. About a fifth of the library was added after this comparison: most of its magnets, ordered alloys and semimetals, every crystal of over 24 atoms, and those with Pr, Nd or a noble gas.", "properties": {"work of separation": {"bar": "missed, with an error in a change of 1.18 J/m², against a bar of 0.45 and 1.44 for predicting no change", "least_change_taken_as_resolved": "1.45 J/m²"}, "contact potential": {"bar": "missed, with an error in a change of 0.41 eV, against a bar of 0.30 and 0.82 for predicting no change", "least_change_taken_as_resolved": "0.45 eV"}}}, "warnings": ["Nothing tests how far the two crystals would react in time, or whether this interface could be grown. Other faces, endings or oxygen contents can give very different values."], "substrate": {"formula": "Ti2O3", "space_group": "R-3c", "lattice_lengths_A": [5.09, 5.09, 13.769], "face": "(0001)", "cells_in_the_ending": 1, "outer_planes_before_relaxing": "Ti, O₃ at 1.0 Å, Ti at 2.0 Å, Ti at 2.3 Å", "on_the_relaxed_bare_face": "each element's outermost atom lies at a depth of 0.0 Å for Ti and 0.5 Å for O", "bare_work_function_eV": 3.51}, "film": {"formula": "Mo2N", "space_group": "I4_1/amd", "lattice_lengths_A": [4.255, 4.255, 7.913], "face": "(100)", "cells_in_the_ending": 1, "outer_planes_before_relaxing": "Mo₄N₂, Mo₄N₂ at 2.1 Å", "on_the_relaxed_bare_face": "each element's outermost atom lies at a depth of 0.0 Å for N and 0.2 Å for Mo", "note": "The lattice lengths are the unstrained crystal's, and the bare levels the strained film's.", "bare_work_function_eV": 4.07}, "fit": "2 cells of Mo₂N(100) on 3 of Ti₂O₃(0001), with [011] along [10-10], in 67.3 Å² and 162 atoms; the film is strained by +3.6% and −3.5% in the plane and +0.5% along its normal", "values": {"work_of_separation_J_per_m2": 2.14, "shortest_distance_across_A": 2.02, "contact_potential_eV": 0.56}, "standard_errors": {}, "definitions": {"work_of_separation_J_per_m2": "The energy to part the interface into two relaxed slabs, with the film still strained.", "shortest_distance_across_A": "The shortest distance between an atom of the substrate and one of the film.", "contact_potential_eV": "The film's work function less the substrate's, on the bare faces that join."}, "search": ["the learned potential PET-MAD, with D3's dispersion, relaxed 32 placings, and has a work of separation of 2.11 J/m² for this one", "Ti₂O₃ ends, before relaxing and in one cell of its face, in Ti, O₃ at 1.0 Å, Ti at 2.0 Å, Ti at 2.3 Å", "Mo₂N ends, before relaxing and in one cell of its face, in Mo₄N₂, Mo₄N₂ at 2.1 Å"], "other_endings": [], "bonding": "shortest distance across 2.02 Å (N–Ti, the film's atom first); contacts within 1.17 times their covalent radii and 0.7 Å of both atoms' shortest: N–Ti 1.5 per nm² at 2.02 Å, Mo–Ti 8.9 per nm² at 2.53–3.26 Å", "structure": {"cell_A": [[0.0, 8.816, 0.0], [-7.635, -4.408, 0.0], [0.0, 0.0, 40.32]], "symbols": "Ti O O O Ti Ti O O O Ti Ti O O O Ti Ti O O O Ti Ti O O O Ti Ti O O O Ti Ti O O O Ti Ti O O O Ti Ti O O O Ti Ti O O O Ti Ti O O O Ti Ti O O O Ti Ti O O O Ti Ti O O O Ti Ti O O O Ti Ti O O O Ti Ti O O O Ti Ti O O O Ti Mo Mo Mo Mo N N Mo Mo Mo Mo N N Mo Mo Mo Mo N N Mo Mo Mo Mo N N Mo Mo Mo Mo N N Mo Mo Mo Mo N N Mo Mo Mo Mo N N Mo Mo Mo Mo N N Mo Mo Mo Mo N N Mo Mo Mo Mo N N Mo Mo Mo Mo N N Mo Mo Mo Mo N N", "substrate_atoms": 90, "positions_from_the_learned_potential_A": [[-2.54, 1.47, 7.3], [-5.89, 1.52, 7.8], [-3.46, 2.95, 7.79], [-5.92, 4.35, 7.8], [-7.63, 4.4, 8.84], [-5.09, 2.94, 8.98], [-4.29, 1.44, 10.07], [-1.64, -0.03, 10.08], [-1.7, 3.0, 10.08], [-2.55, 1.47, 11.1], [-0.0, 8.81, 11.37], [-3.35, 0.08, 12.38], [-0.94, 1.47, 12.38], [-3.35, 2.86, 12.38], [-5.09, 2.94, 13.38], [-2.54, 1.47, 13.69], [-4.29, 4.33, 14.68], [-6.69, 2.94, 14.68], [-4.29, 1.55, 14.68], [-0.01, -0.0, 15.69], [-5.1, 2.94, 15.97], [-3.32, 3.0, 16.95], [-3.48, 0.07, 16.93], [-0.83, 1.41, 17.0], [-2.64, 1.48, 18.11], [-0.05, 0.0, 18.2], [-1.67, 2.84, 19.24], [-4.3, 1.68, 19.17], [-1.79, 0.02, 19.14], [-5.22, 3.2, 19.92], [-5.09, 5.88, 7.3], [-0.8, 1.52, 7.8], [-6.0, -1.46, 7.79], [-0.83, 4.35, 7.8], [-2.54, 4.4, 8.84], [-7.63, -1.47, 8.98], [-6.84, -2.97, 10.07], [-4.19, 4.37, 10.08], [-4.24, -1.41, 10.08], [-5.09, 5.87, 11.1], [-2.55, 4.41, 11.37], [-5.89, 4.49, 12.38], [-3.49, 5.88, 12.38], [-5.89, -1.55, 12.38], [-0.0, 2.94, 13.38], [-5.09, -2.94, 13.69], [-6.83, -0.08, 14.68], [-1.6, 2.94, 14.68], [-6.83, -2.86, 14.68], [-2.54, 4.41, 15.67], [-0.0, 2.92, 15.98], [-5.86, -1.41, 16.97], [-6.0, 4.45, 16.99], [-3.35, 5.79, 16.98], [-5.07, -2.9, 18.01], [-2.5, 4.34, 18.24], [-4.24, -1.48, 19.15], [-6.66, -3.02, 19.28], [-4.19, 4.59, 19.22], [-7.57, -1.52, 19.91], [-7.63, 1.47, 7.3], [-3.35, 5.92, 7.8], [-0.91, 7.35, 7.79], [-3.37, -0.06, 7.8], [-5.09, -0.01, 8.84], [-2.54, -1.47, 8.98], [-1.75, 5.85, 10.07], [-6.74, -0.03, 10.08], [-6.79, 3.0, 10.08], [-0.0, 5.87, 11.1], [-5.09, -0.0, 11.37], [-0.8, 4.49, 12.38], [-6.03, 1.47, 12.38], [-0.8, 7.26, 12.38], [-2.54, -1.47, 13.38], [-0.0, 5.88, 13.69], [-1.74, -0.08, 14.68], [-4.15, -1.47, 14.68], [-1.74, 5.96, 14.68], [-5.09, -0.0, 15.66], [-2.54, -1.45, 15.97], [-0.79, 7.35, 16.97], [-0.92, 4.44, 16.97], [-5.95, 1.38, 16.95], [-7.62, 1.44, 18.07], [-5.02, 0.09, 18.26], [-6.93, 2.89, 19.23], [-1.56, 5.74, 19.3], [-6.79, 0.01, 19.21], [-2.5, 7.24, 19.89], [-0.89, 0.22, 32.74], [-1.84, 6.26, 32.74], [-3.85, 0.94, 32.62], [-2.69, 3.34, 32.62], [-6.7, -2.96, 33.02], [-3.67, 5.03, 33.01], [-4.83, 2.63, 30.6], [-1.72, 1.65, 30.6], [-7.63, 3.07, 30.77], [-6.56, -3.2, 30.78], [-2.77, 3.48, 30.64], [-7.59, -1.4, 30.64], [-0.95, 0.33, 28.51], [-1.77, 6.16, 28.51], [-3.81, 0.9, 28.52], [-2.73, 3.39, 28.52], [-6.63, -3.1, 28.6], [-3.76, 5.17, 28.6], [-4.77, 2.55, 26.44], [-1.77, 1.75, 26.44], [-7.62, 3.09, 26.45], [-6.55, -3.2, 26.45], [-2.79, 3.52, 26.35], [-7.6, -1.45, 26.29], [-0.99, 0.42, 24.31], [-1.73, 6.09, 24.34], [-3.79, 0.85, 24.23], [-2.73, 3.43, 24.15], [-6.63, -3.11, 24.28], [-3.77, 5.22, 24.31], [-4.74, 2.5, 22.25], [-1.86, 1.74, 22.21], [-7.63, 3.11, 22.29], [-6.53, -3.24, 22.25], [-2.82, 3.6, 21.98], [-7.58, -1.43, 21.86], [-4.71, -1.99, 32.74], [-5.65, 4.06, 32.74], [-0.03, 3.14, 32.62], [-6.51, 1.13, 32.62], [-2.88, -0.75, 33.02], [-7.49, 2.82, 33.01], [-1.01, 4.84, 30.6], [-5.54, -0.55, 30.6], [-3.81, 5.27, 30.77], [-2.75, -1.0, 30.78], [-6.59, 1.27, 30.64], [-3.78, 0.81, 30.64], [-4.77, -1.87, 28.51], [-5.59, 3.96, 28.51], [-7.63, -1.3, 28.52], [-6.55, 1.19, 28.52], [-2.81, -0.89, 28.6], [-7.58, 2.96, 28.6], [-0.95, 4.75, 26.45], [-5.6, -0.46, 26.45], [-3.82, 5.29, 26.45], [-2.71, -1.01, 26.47], [-6.61, 1.32, 26.35], [-3.78, 0.75, 26.37], [-4.84, -1.8, 24.31], [-5.56, 3.91, 24.34], [-0.01, 3.09, 24.1], [-6.57, 1.2, 24.15], [-2.8, -0.94, 24.42], [-7.58, 3.02, 24.31], [-1.03, 4.88, 22.2], [-5.54, -0.42, 22.21], [-3.86, 5.31, 22.29], [-2.72, -1.02, 22.36], [-6.66, 1.36, 21.98], [-3.72, 0.7, 22.0]], "relaxed_positions_A": [[-2.54, 1.47, 7.3], [-5.89, 1.52, 7.8], [-3.46, 2.95, 7.79], [-5.92, 4.35, 7.8], [-7.63, 4.4, 8.84], [-5.09, 2.94, 8.98], [-4.29, 1.44, 10.07], [-1.64, -0.03, 10.08], [-1.7, 3.0, 10.08], [-2.55, 1.47, 11.1], [-0.0, 8.81, 11.37], [-3.35, 0.08, 12.38], [-0.94, 1.47, 12.38], [-3.35, 2.86, 12.38], [-5.09, 2.94, 13.38], [-2.54, 1.47, 13.69], [-4.29, 4.33, 14.68], [-6.69, 2.94, 14.68], [-4.29, 1.55, 14.68], [-0.0, -0.0, 15.67], [-5.1, 2.93, 15.98], [-3.32, 3.0, 16.95], [-3.48, 0.04, 16.93], [-0.87, 1.4, 16.95], [-2.55, 1.5, 18.04], [-0.04, 0.02, 18.2], [-1.77, 2.81, 19.32], [-4.22, 1.52, 19.13], [-1.77, 0.02, 19.11], [-5.16, 3.05, 19.72], [-5.09, 5.88, 7.3], [-0.8, 1.52, 7.8], [-6.0, -1.46, 7.79], [-0.83, 4.35, 7.8], [-2.54, 4.4, 8.84], [-7.63, -1.47, 8.98], [-6.84, -2.97, 10.07], [-4.19, 4.37, 10.08], [-4.24, -1.41, 10.08], [-5.09, 5.87, 11.1], [-2.55, 4.41, 11.37], [-5.89, 4.49, 12.38], [-3.49, 5.88, 12.38], [-5.89, -1.55, 12.38], [0.0, 2.94, 13.38], [-5.09, -2.94, 13.69], [-6.83, -0.08, 14.68], [-1.6, 2.94, 14.68], [-6.83, -2.86, 14.68], [-2.55, 4.4, 15.67], [0.0, 2.93, 15.97], [-5.87, -1.4, 16.94], [-6.01, 4.42, 16.97], [-3.33, 5.8, 16.98], [-5.11, -2.91, 18.01], [-2.49, 4.36, 18.28], [-4.25, -1.53, 19.13], [-6.72, -2.94, 19.13], [-4.21, 4.56, 19.19], [-7.63, -1.48, 20.03], [-7.63, 1.47, 7.3], [-3.35, 5.92, 7.8], [-0.91, 7.35, 7.79], [-3.37, -0.06, 7.8], [-5.09, -0.01, 8.84], [-2.54, -1.47, 8.98], [-1.75, 5.85, 10.07], [-6.74, -0.03, 10.08], [-6.79, 3.0, 10.08], [-0.0, 5.87, 11.1], [-5.09, -0.0, 11.37], [-0.8, 4.49, 12.38], [-6.03, 1.47, 12.38], [-0.8, 7.26, 12.38], [-2.54, -1.47, 13.38], [0.0, 5.88, 13.69], [-1.74, -0.08, 14.68], [-4.15, -1.47, 14.68], [-1.74, 5.96, 14.68], [-5.09, 0.01, 15.66], [-2.54, -1.47, 15.99], [-0.78, 7.36, 16.97], [-0.92, 4.42, 17.0], [-5.94, 1.38, 16.95], [-7.62, 1.41, 18.09], [-5.08, 0.01, 18.24], [-6.94, 2.9, 19.2], [-1.57, 5.74, 19.38], [-6.72, 0.06, 19.31], [-2.53, 7.3, 19.9], [-1.24, 0.7, 32.73], [-2.19, 6.74, 32.73], [-4.2, 1.42, 32.61], [-3.05, 3.82, 32.61], [-7.05, -2.48, 33.01], [-4.02, 5.51, 33.01], [-5.18, 3.11, 30.6], [-2.07, 2.13, 30.6], [-7.98, 3.55, 30.77], [-6.92, -2.72, 30.77], [-3.12, 3.96, 30.63], [-7.94, -0.92, 30.63], [-1.3, 0.81, 28.5], [-2.12, 6.64, 28.51], [-4.16, 1.38, 28.51], [-3.08, 3.87, 28.51], [-6.98, -2.62, 28.59], [-4.11, 5.64, 28.59], [-5.16, 3.03, 26.4], [-2.16, 2.2, 26.41], [-8.01, 3.55, 26.43], [-6.96, -2.75, 26.42], [-3.1, 4.02, 26.37], [-7.92, -0.95, 26.31], [-1.3, 0.9, 24.27], [-2.06, 6.54, 24.29], [-4.08, 1.32, 24.28], [-3.03, 3.89, 24.18], [-7.03, -2.57, 24.24], [-4.13, 5.64, 24.23], [-5.07, 2.95, 22.26], [-2.16, 2.21, 22.15], [-8.04, 3.6, 22.24], [-6.85, -2.84, 22.21], [-3.12, 4.06, 22.03], [-7.9, -0.92, 21.95], [-5.06, -1.51, 32.73], [-6.01, 4.54, 32.73], [-0.38, 3.62, 32.61], [-6.86, 1.61, 32.61], [-3.23, -0.27, 33.01], [-7.84, 3.3, 33.01], [-1.36, 5.31, 30.6], [-5.89, -0.08, 30.6], [-4.16, 5.75, 30.77], [-3.1, -0.52, 30.77], [-6.94, 1.75, 30.63], [-4.13, 1.29, 30.63], [-5.12, -1.39, 28.5], [-5.94, 4.43, 28.51], [-7.98, -0.83, 28.51], [-6.9, 1.67, 28.51], [-3.16, -0.41, 28.59], [-7.93, 3.44, 28.59], [-1.33, 5.21, 26.42], [-5.99, 0.01, 26.41], [-4.2, 5.73, 26.43], [-3.15, -0.54, 26.43], [-6.91, 1.83, 26.37], [-4.11, 1.27, 26.39], [-5.16, -1.33, 24.28], [-5.93, 4.45, 24.37], [-0.32, 3.65, 24.16], [-6.82, 1.71, 24.19], [-3.17, -0.51, 24.33], [-7.95, 3.43, 24.25], [-1.38, 5.3, 22.13], [-5.98, 0.07, 22.17], [-4.24, 5.78, 22.22], [-3.08, -0.53, 22.31], [-6.95, 1.89, 22.05], [-4.04, 1.18, 22.02]], "largest_force_eV_per_A": 0.066}, "run_times": ["structure search with the learned potential PET-MAD and D3 (162 atoms): 245 s on 16 vCPUs (AMD EPYC).", "r²SCAN+rVV10 relaxation of a slab in our DFT code, 2 runs (72 to 162 atoms): 111 to 1,345 s each on 16 vCPUs (AMD EPYC).", "r²SCAN+rVV10 single point of a slab in our DFT code, 2 runs (72 to 162 atoms): 71 to 349 s each on 16 vCPUs (Intel Xeon).", "r²SCAN+rVV10 relaxation of a slab in our DFT code (90 atoms): 213 s on 16 vCPUs (Intel Xeon).", "r²SCAN+rVV10 single point of a slab in our DFT code (90 atoms): 263 s on 16 vCPUs (AMD EPYC)."]}